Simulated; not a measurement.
{"material": "amorphous SiO₂/largely crystalline HfO₂ with an oxide layer of 50% Lu and 50% V", "family": "dipole layers between amorphous silica and largely crystalline hafnia", "design": {"dopant": "V", "codopant": "Lu", "share": 50}, "added_cations_1e14_per_cm2": {"Lu": 3.63, "V": 3.63}, "method": "Learned potentials made this structure. NEP89 quenched the two films, and PET-MAD relaxed them, and then, with every mass set to 25 u, melted the middle of the stack at 5000 K, held it at 3200 K for 4.5 ps, cooled it to 1400 K in 9 ps and then to 100 K, and relaxed it. r²SCAN at 500 eV (PAW, Γ point, dipole correction) then relaxed it for up to 12 steps, towards 0.12 eV/Å. Atoms tagged 0 stayed where the potentials put them, and those tagged 2 moved as one body. The undoped stacks' and crystalline oxides' values were calculated beforehand in the DFT code, with the same PAW files. A threshold shift is the vacuum step of a blank, which is the same stack with a layer of HfO₂, less this stack's.", "check_against_measurements": "This method missed its check: for six elements, differences between mean shifts were 0.32 V off, where 0.25 was allowed and predicting no change gives 0.44. That supports a large change's direction, and not its size. The other quantities are unchecked. No measured shift was compared for Lu. No measured shift was compared for V.", "limits": "There is no silicon channel, gate metal or fixed charge, and the layer was put at the interface by hand. The potentials have no explicit long-range electrostatics. PET-MAD's energies favour large dipoles more than r²SCAN's do, so it probably exaggerates differences between layers. The slab's free faces can set its gap. The melt's height is fixed by an assumed volume for each oxide, which the added thickness mostly repeats.", "note": "This is one small glass. Its step scatters from glass to glass by 0.6 to 1.2 V, depending on the layer, so only the mean of many is a prediction. A state's shares are as the DFT code divides it among the atoms, and another division would give other shares.", "zero_of_the_shifts": "The blank only adds HfO₂ to HfO₂, which should shift nothing, yet its vacuum step lies 0.26 ± 0.05 V from that of the stack with no layer, for an unknown cause. So the zero of these shifts is unsure by about that much, and those from the blank were mostly more negative than the measured ones. This layer's mean shift is negative from the blank and positive from the stack with no layer, so the calculation doesn't show which way it moves a threshold.", "threshold_shift_of_all_cells_V": {"mean": -0.132, "standard_error": 0.076, "cells": 128, "mean_from_the_stack_with_no_layer": 0.132}, "r2SCAN": {"vacuum_step_hafnia_less_silica_eV": -1.446, "slab_gap_eV": 2.438, "highest_filled_state_shares": {"O": 0.86, "Si": 0.0, "Hf": 0.03, "Lu": 0.1, "V": 0.0}, "lowest_empty_state_shares": {"O": 0.27, "Si": 0.01, "Hf": 0.01, "Lu": 0.0, "V": 0.71}, "threshold_shift_V": 0.081, "largest_force_left_eV_per_angstrom": 0.101, "dopants": {"Lu": {"effective_coordination_number": 5.29, "oxygen_bond_angstrom": 2.175, "share_of_its_oxygens_on_Si": 0.29, "share_of_its_oxygens_on_Hf": 0.57}, "V": {"effective_coordination_number": 3.96, "oxygen_bond_angstrom": 1.731, "share_of_its_oxygens_on_Si": 0.35, "share_of_its_oxygens_on_Hf": 0.35}}, "Si_O_Si_bridges": 43, "oxygens_on_one_Si": 10, "O_O_bonds": 0}, "structure_from_the_learned_potentials": {"cell_angstrom": [10.5, 10.5, 29.0], "elements": "O O O O O Si Si O Si Si Si Si O O O O O O Si O O O Si O Si Si O Si Si O O O O O O Si O O O O Si O O O O Si Si Si O O O Si Si Si O O O O O O O Si O O O Si O O Si Si O O Hf O O O Hf Hf O O O O Hf O O Hf O O Hf O Hf O O O Hf O O O O O Hf Hf O O O O O O O Hf O O O O O O O Hf Hf Hf Hf O O O O O Hf O O Hf Hf O O Hf Hf O O Hf Hf O Hf Hf O O Lu O V O O O O O O V V Lu O O O O O V O O Lu O Lu O", "tags": "000111011101001011000011101100111010001100010100101011000010011110001111122112112121112111222211122221122222211211121122211122222212112112111221111111111111111111111111", "positions_angstrom": [[0.65, 7.372, 8.46], [7.923, 1.244, 8.688], [8.606, 9.774, 5.675], [2.809, 2.934, 13.137], [4.296, 9.099, 14.401], [7.688, 7.004, 9.829], [7.054, 9.508, 6.118], [6.548, 7.993, 10.438], [8.223, 2.809, 9.062], [6.201, 8.448, 11.961], [3.577, 5.791, 7.05], [3.004, 8.248, 14.739], [9.646, 9.429, 7.983], [1.666, 3.479, 5.123], [9.073, 7.817, 9.99], [0.365, 2.667, 7.222], [7.667, 3.575, 12.44], [1.389, 6.098, 11.231], [6.63, 6.561, 6.853], [2.725, 1.775, 6.745], [2.504, 6.864, 6.451], [7.392, 6.573, 8.298], [2.735, 2.526, 11.566], [2.596, 3.846, 10.61], [4.675, 5.908, 12.135], [6.426, 0.661, 8.426], [5.547, 0.409, 9.698], [7.033, 4.319, 11.156], [10.016, 9.482, 6.415], [9.395, 3.806, 5.351], [9.407, 2.841, 10.138], [7.827, 5.683, 10.749], [3.431, 7.402, 16.136], [0.58, 0.2, 6.232], [5.547, 4.694, 11.582], [1.262, 1.297, 7.235], [8.175, 3.65, 7.664], [7.003, 2.709, 5.424], [6.897, 3.353, 9.871], [3.814, 6.3, 10.821], [0.353, 3.848, 6.075], [1.536, 0.612, 8.663], [5.041, 6.431, 7.142], [3.146, 9.99, 10.456], [3.737, 4.37, 6.305], [1.076, 6.684, 12.782], [5.783, 1.675, 5.734], [3.136, 2.977, 5.74], [5.451, 7.204, 12.665], [4.432, 2.27, 5.006], [1.527, 1.427, 11.201], [7.929, 3.869, 6.077], [2.596, 5.439, 10.187], [1.68, 0.117, 10.176], [6.676, 9.743, 7.691], [6.801, 7.912, 5.948], [5.627, 1.62, 7.368], [6.175, 0.134, 5.292], [5.321, 9.798, 11.953], [0.434, 5.36, 6.692], [0.163, 8.031, 5.998], [10.261, 8.527, 9.187], [0.616, 9.401, 10.263], [4.123, 1.719, 11.343], [2.364, 7.445, 13.475], [0.928, 6.899, 6.904], [2.892, 5.455, 8.482], [7.207, 5.324, 5.966], [4.529, 0.22, 10.897], [3.892, 3.727, 14.065], [3.963, 5.25, 13.433], [10.351, 3.249, 16.28], [8.455, 1.051, 15.905], [1.513, 0.135, 21.981], [10.257, 8.24, 23.991], [6.69, 6.49, 20.315], [6.837, 7.774, 18.563], [3.26, 1.552, 22.464], [8.791, 4.48, 14.558], [10.305, 1.333, 20.191], [6.762, 0.182, 23.935], [4.923, 1.264, 18.304], [10.258, 6.8, 22.467], [4.936, 9.016, 18.198], [6.913, 3.976, 19.62], [8.526, 5.198, 19.925], [5.009, 7.915, 22.177], [6.906, 0.081, 16.31], [1.476, 10.458, 19.877], [3.189, 9.246, 20.022], [5.01, 9.388, 23.566], [8.52, 5.386, 21.981], [3.259, 0.182, 23.937], [8.506, 7.912, 22.179], [3.316, 2.6, 18.746], [3.3, 1.302, 20.358], [6.402, 7.384, 16.617], [6.756, 8.241, 23.994], [5.009, 2.666, 22.174], [6.761, 5.431, 23.936], [5.01, 4.138, 23.564], [1.508, 5.16, 19.817], [1.724, 3.784, 18.287], [10.262, 5.431, 23.941], [3.26, 5.433, 23.939], [3.26, 8.242, 23.991], [8.52, 0.135, 21.981], [1.512, 5.385, 21.982], [10.262, 0.18, 23.939], [0.077, 2.484, 18.154], [3.33, 4.004, 20.2], [8.51, 2.664, 22.179], [1.563, 6.569, 18.413], [6.71, 9.276, 20.089], [5.369, 2.91, 13.947], [1.509, 7.913, 22.18], [10.376, 7.824, 12.798], [3.223, 7.763, 18.614], [3.258, 6.803, 22.466], [6.757, 6.802, 22.467], [1.51, 9.388, 23.566], [7.134, 2.796, 16.278], [10.052, 4.001, 19.444], [1.737, 1.296, 18.336], [5.014, 0.139, 21.981], [10.261, 2.991, 23.988], [8.51, 9.386, 23.566], [6.758, 2.992, 23.99], [1.512, 2.663, 22.177], [1.512, 4.137, 23.566], [8.513, 10.488, 19.781], [3.262, 2.991, 23.99], [4.826, 6.423, 18.382], [5.042, 5.111, 19.874], [6.759, 1.554, 22.465], [10.278, 6.406, 20.375], [8.123, 1.89, 14.146], [8.513, 4.137, 23.566], [5.015, 10.362, 19.847], [6.756, 1.303, 20.169], [6.581, 2.444, 18.302], [10.261, 1.55, 22.464], [5.011, 5.388, 21.98], [3.256, 6.535, 20.324], [4.85, 5.645, 16.334], [9.381, 10.465, 12.05], [0.742, 9.52, 16.47], [3.615, 3.99, 15.605], [6.422, 4.925, 14.989], [8.529, 1.601, 18.179], [10.305, 8.193, 16.416], [1.884, 9.41, 15.187], [10.354, 0.504, 16.699], [10.364, 4.098, 14.665], [9.206, 9.174, 13.078], [10.164, 7.729, 18.599], [0.71, 5.502, 13.868], [1.601, 9.176, 18.003], [9.241, 9.881, 14.587], [8.431, 6.422, 18.395], [4.929, 3.835, 18.121], [6.96, 3.427, 14.497], [10.303, 9.324, 20.02], [8.401, 9.077, 18.321], [5.488, 9.147, 16.077], [7.54, 8.648, 12.858], [9.265, 2.127, 12.134], [0.126, 2.895, 13.537]]}, "structure_after_r2SCAN": {"cell_angstrom": [10.5, 10.5, 29.0], "elements": "O O O O O Si Si O Si Si Si Si O O O O O O Si O O O Si O Si Si O Si Si O O O O O O Si O O O O Si O O O O Si Si Si O O O Si Si Si O O O O O O O Si O O O Si O O Si Si O O Hf O O O Hf Hf O O O O Hf O O Hf O O Hf O Hf O O O Hf O O O O O Hf Hf O O O O O O O Hf O O O O O O O Hf Hf Hf Hf O O O O O Hf O O Hf Hf O O Hf Hf O O Hf Hf O Hf Hf O O Lu O V O O O O O O V V Lu O O O O O V O O Lu O Lu O", "tags": "000111011101001011000011101100111010001100010100101011000010011110001111122112112121112111222211122221122222211211121122211122222212112112111221111111111111111111111111", "positions_angstrom": [[0.65, 7.372, 8.46], [7.923, 1.244, 8.688], [8.606, 9.774, 5.675], [2.751, 2.886, 13.088], [4.153, 9.317, 14.017], [7.698, 6.976, 9.822], [7.054, 9.508, 6.118], [6.516, 7.897, 10.445], [8.202, 2.812, 9.027], [6.172, 8.388, 11.949], [3.577, 5.791, 7.05], [2.944, 8.343, 14.31], [9.646, 9.429, 7.983], [1.666, 3.479, 5.123], [9.054, 7.826, 9.983], [0.365, 2.667, 7.222], [7.641, 3.491, 12.291], [1.276, 6.003, 11.034], [6.63, 6.561, 6.853], [2.725, 1.775, 6.745], [2.504, 6.864, 6.451], [7.392, 6.573, 8.298], [2.683, 2.462, 11.526], [2.566, 3.764, 10.55], [4.622, 5.86, 12.133], [6.426, 0.661, 8.426], [5.543, 0.441, 9.688], [7.01, 4.314, 11.066], [10.016, 9.482, 6.415], [9.395, 3.806, 5.351], [9.409, 2.884, 10.051], [7.868, 5.643, 10.714], [3.408, 7.476, 15.664], [0.58, 0.2, 6.232], [5.548, 4.715, 11.537], [1.262, 1.297, 7.235], [8.175, 3.65, 7.664], [7.003, 2.709, 5.424], [6.847, 3.353, 9.789], [3.722, 6.215, 10.852], [0.353, 3.848, 6.075], [1.536, 0.612, 8.663], [5.041, 6.431, 7.142], [3.176, 9.939, 10.425], [3.737, 4.37, 6.305], [1.052, 6.626, 12.567], [5.783, 1.675, 5.734], [3.136, 2.977, 5.74], [5.339, 7.195, 12.67], [4.432, 2.27, 5.006], [1.498, 1.339, 11.185], [7.929, 3.869, 6.077], [2.55, 5.361, 10.133], [1.706, 0.056, 10.148], [6.676, 9.743, 7.691], [6.801, 7.912, 5.948], [5.627, 1.62, 7.368], [6.175, 0.134, 5.292], [5.412, 9.796, 11.884], [0.434, 5.36, 6.692], [0.163, 8.031, 5.998], [10.253, 8.514, 9.176], [0.656, 9.339, 10.241], [4.086, 1.675, 11.335], [2.393, 7.43, 13.08], [0.928, 6.899, 6.904], [2.892, 5.455, 8.482], [7.207, 5.324, 5.966], [4.537, 0.197, 10.882], [3.9, 3.56, 14.004], [4.003, 5.158, 13.476], [10.298, 3.07, 15.888], [8.515, 1.027, 15.6], [1.546, 0.098, 21.449], [10.29, 8.203, 23.459], [6.713, 6.481, 19.778], [6.864, 7.743, 18.027], [3.294, 1.514, 21.933], [8.84, 4.476, 14.27], [10.374, 1.302, 19.691], [6.795, 0.144, 23.404], [4.956, 1.223, 17.777], [10.292, 6.763, 21.936], [4.958, 8.984, 17.697], [6.974, 3.936, 19.209], [8.555, 5.165, 19.407], [5.042, 7.877, 21.646], [6.942, 0.079, 15.964], [1.534, 10.417, 19.347], [3.211, 9.208, 19.503], [5.043, 9.351, 23.034], [8.554, 5.349, 21.45], [3.293, 0.145, 23.405], [8.54, 7.875, 21.648], [3.361, 2.606, 18.162], [3.345, 1.285, 19.818], [6.379, 7.402, 16.057], [6.789, 8.203, 23.462], [5.042, 2.629, 21.642], [6.794, 5.394, 23.405], [5.043, 4.1, 23.033], [1.533, 5.122, 19.299], [1.709, 3.74, 17.797], [10.296, 5.394, 23.409], [3.293, 5.396, 23.407], [3.294, 8.205, 23.46], [8.554, 0.097, 21.45], [1.545, 5.348, 21.45], [10.295, 0.143, 23.407], [0.121, 2.4, 17.781], [3.35, 3.986, 19.649], [8.543, 2.626, 21.647], [1.593, 6.519, 17.885], [6.738, 9.246, 19.548], [5.345, 2.754, 13.781], [1.542, 7.876, 21.649], [10.328, 7.733, 12.607], [3.239, 7.729, 18.091], [3.291, 6.765, 21.934], [6.79, 6.764, 21.936], [1.543, 9.35, 23.035], [7.235, 2.794, 15.916], [10.09, 3.967, 19.012], [1.812, 1.25, 17.817], [5.048, 0.102, 21.449], [10.295, 2.953, 23.457], [8.543, 9.349, 23.035], [6.791, 2.955, 23.458], [1.546, 2.626, 21.645], [1.545, 4.099, 23.034], [8.54, 10.418, 19.273], [3.295, 2.954, 23.459], [4.836, 6.388, 17.835], [5.073, 5.092, 19.356], [6.792, 1.516, 21.934], [10.305, 6.384, 19.852], [8.132, 1.774, 13.823], [8.546, 4.1, 23.034], [5.025, 10.343, 19.322], [6.754, 1.257, 19.695], [6.606, 2.41, 17.895], [10.294, 1.513, 21.933], [5.044, 5.35, 21.448], [3.296, 6.511, 19.797], [4.864, 5.749, 15.764], [9.22, 10.293, 11.754], [0.674, 9.441, 15.981], [3.639, 3.797, 15.548], [6.455, 4.882, 14.554], [8.548, 1.552, 17.794], [10.324, 8.044, 15.935], [1.738, 9.434, 14.636], [10.34, 0.395, 16.446], [10.389, 4.054, 14.371], [9.176, 9.075, 12.876], [10.182, 7.671, 18.093], [0.8, 5.483, 13.704], [1.623, 9.128, 17.458], [9.395, 9.879, 14.324], [8.439, 6.37, 17.852], [5.044, 3.791, 17.717], [6.978, 3.355, 14.165], [10.338, 9.297, 19.493], [8.436, 9.018, 17.806], [5.481, 9.219, 15.604], [7.49, 8.533, 12.893], [9.263, 1.986, 11.945], [0.145, 2.912, 13.175]]}, "run_times": ["melt and quench of 2 cells with the learned potential PET-MAD, 64 runs (168 atoms): 2,407 to 5,410 s each on 4 vCPUs (AMD EPYC, Intel Xeon).", "r²SCAN relaxation, 128 runs (168 atoms): 108 to 1,601 s each on 16 vCPUs (AMD EPYC, Intel Xeon).", "HSE06 single point, 4 runs (168 atoms): 664 to 1,218 s each on 16 vCPUs (AMD EPYC, Intel Xeon)."]}